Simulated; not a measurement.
{"material": "amorphous SiO₂/largely crystalline HfO₂ with an oxide layer of 50% B and 50% Ba, at 10.9×10¹⁴ cations/cm²", "family": "thinner and thicker dipole layers between amorphous silica and largely crystalline hafnia", "design": {"dopant": "B", "codopant": "Ba", "share": 50, "cations": 12}, "added_cations_1e14_per_cm2": {"B": 5.44, "Ba": 5.44}, "method": "Learned potentials made this structure. NEP89 quenched the two films, and PET-MAD relaxed them, and then, with every mass set to 25 u, melted the middle of the stack at 5000 K, held it at 3200 K for 4.5 ps, cooled it to 1400 K in 9 ps and then to 100 K, and relaxed it. r²SCAN at 500 eV (PAW, Γ point, dipole correction) then relaxed it for up to 12 steps, towards 0.12 eV/Å. Atoms tagged 0 stayed where the potentials put them, and those tagged 2 moved as one body. The undoped stacks' and crystalline oxides' values were calculated beforehand in the DFT code, with the same PAW files. A threshold shift is the vacuum step of a blank, which is the same stack with a layer of HfO₂, less this stack's. The blank's layer has as many cations as this one. What HSE06 adds to the blank is taken from a blank with eight. No cell was tested for whether bonds still join the silica to the hafnia.", "check_against_measurements": "At this dose the method failed its check. With La, Al and Y, mean shifts from the blank were 0.37 V off, where predicting no shift gives 0.29, though the three came out in the measured order. From the stack with no layer, which wasn't the check's zero, they were 0.20 V off. The measured values were interpolated or scaled from other doses, and the other elements and quantities are unchecked at this one. No measured shift was compared for B. No measured shift was compared for Ba.", "limits": "There is no silicon channel, gate metal or fixed charge, and the layer was put at the interface by hand. The potentials have no explicit long-range electrostatics. PET-MAD's energies favour large dipoles more than r²SCAN's do, so it probably exaggerates differences between layers. The slab's free faces can set its gap. The melt's height is fixed by an assumed volume for each oxide, which the added thickness mostly repeats.", "note": "This is one small glass. Its step scatters from glass to glass by 0.6 to 1.2 V, depending on the layer, so only the mean of many is a prediction. A state's shares are as the DFT code divides it among the atoms, and another division would give other shares.", "zero_of_the_shifts": "The blank only adds HfO₂ to HfO₂, which should shift nothing, yet its vacuum step lies 0.41 ± 0.05 V from that of the stack with no layer, for an unknown cause. So the zero of these shifts is unsure by about that much, and those from the blank were mostly more negative than the measured ones.", "threshold_shift_of_all_cells_V": {"mean": -1.171, "standard_error": 0.091, "cells": 126, "mean_from_the_stack_with_no_layer": -0.758}, "r2SCAN": {"vacuum_step_hafnia_less_silica_eV": -0.983, "slab_gap_eV": 3.632, "highest_filled_state_shares": {"O": 0.93, "Si": 0.01, "Hf": 0.04, "Ba": 0.02, "B": 0.0}, "lowest_empty_state_shares": {"O": 0.39, "Si": 0.0, "Hf": 0.61, "Ba": 0.0, "B": 0.0}, "threshold_shift_V": -0.76, "largest_force_left_eV_per_angstrom": 0.273, "dopants": {"B": {"effective_coordination_number": 2.9, "oxygen_bond_angstrom": 1.373, "share_of_its_oxygens_on_Si": 0.39, "share_of_its_oxygens_on_Hf": 0.33}, "Ba": {"effective_coordination_number": 6.74, "oxygen_bond_angstrom": 2.747, "share_of_its_oxygens_on_Si": 0.32, "share_of_its_oxygens_on_Hf": 0.55}}, "Si_O_Si_bridges": 43, "oxygens_on_one_Si": 10, "O_O_bonds": 0}, "structure_from_the_learned_potentials": {"cell_angstrom": [10.5, 10.5, 30.0], "elements": "O O O O Si O O Si Si Si O O Si O O O O Si Si O O O O O Si Si O Si O O O O O Si Si Si O Si Si Si Si O O O O O O Si O O O O O O O O O O Si Si Si O O Si O O Si O O O Si O O O O O Hf O O Hf O O O O Hf O O O O O O O Hf O Hf O Hf O O Hf O O Hf Hf Hf Hf O Hf Hf O O Hf O O Hf O O O O O O Hf Hf O Hf O O O O O Hf Hf Hf O O Hf O Hf O O Hf O O O O O Ba O B B B O Ba B Ba O B O B O Ba O O Ba O O O O O Ba O", "tags": "101101000001100010010001011001010111111110001101100101011110111010010001211112222122122111112211122211121112211212122121211121121212222212211222111111111111111111111111111", "positions_angstrom": [[2.278, 6.048, 10.119], [8.428, 9.501, 7.195], [1.266, 2.641, 9.358], [9.079, 7.881, 11.474], [6.46, 1.243, 5.718], [5.712, 3.89, 11.901], [7.334, 5.438, 5.435], [0.918, 10.482, 6.233], [5.293, 10.36, 7.963], [8.407, 6.592, 5.894], [3.147, 2.494, 5.802], [9.841, 5.324, 12.348], [8.1, 9.196, 10.904], [2.041, 4.934, 5.772], [6.105, 4.55, 7.685], [6.341, 0.931, 7.311], [5.308, 10.389, 9.566], [0.314, 2.493, 8.045], [7.405, 8.448, 7.89], [2.684, 8.953, 9.777], [0.814, 1.424, 6.955], [8.409, 8.034, 5.063], [5.873, 8.886, 7.502], [4.596, 5.305, 9.768], [0.693, 5.272, 6.639], [4.434, 0.335, 10.84], [7.102, 9.468, 12.081], [3.574, 0.929, 5.847], [9.287, 2.164, 8.438], [5.032, 2.799, 9.571], [3.861, 0.274, 7.322], [1.393, 1.788, 11.978], [2.281, 0.068, 5.335], [1.239, 9.325, 9.062], [9.126, 6.282, 11.192], [9.505, 3.696, 12.435], [4.21, 7.212, 10.894], [0.874, 6.486, 9.401], [8.796, 1.769, 10.012], [6.888, 4.876, 12.437], [2.569, 6.993, 13.806], [7.872, 6.982, 7.386], [10.147, 10.115, 5.284], [5.003, 0.852, 5.049], [8.782, 0.178, 10.406], [0.418, 8.037, 9.541], [0.218, 3.897, 7.304], [5.902, 2.614, 10.911], [3.183, 1.144, 10.278], [9.927, 5.966, 5.868], [1.153, 6.205, 7.867], [4.016, 9.658, 11.861], [7.592, 0.254, 5.058], [2.258, 5.448, 13.877], [3.555, 4.084, 7.812], [7.319, 2.343, 10.274], [2.18, 7.842, 12.4], [9.576, 2.789, 11.075], [1.633, 1.479, 10.429], [6.264, 4.364, 6.054], [3.174, 8.392, 11.262], [0.821, 0.197, 9.816], [10.0, 5.787, 9.908], [4.898, 4.13, 8.726], [10.481, 2.985, 13.506], [6.743, 2.852, 5.604], [3.355, 4.049, 6.186], [4.251, 7.091, 13.9], [0.94, 9.397, 7.437], [4.732, 4.597, 5.498], [8.635, 9.6, 5.586], [7.572, 8.542, 9.492], [4.563, 9.603, 23.136], [3.759, 0.88, 21.282], [1.113, 0.692, 20.381], [1.918, 5.158, 17.712], [7.908, 4.535, 19.623], [7.332, 0.856, 24.896], [2.034, 9.601, 22.93], [0.792, 2.603, 24.518], [7.331, 7.859, 24.907], [3.927, 2.751, 19.355], [7.331, 4.352, 24.902], [4.888, 4.357, 24.944], [8.247, 7.942, 19.296], [4.888, 7.851, 24.947], [4.567, 2.605, 23.131], [1.294, 8.352, 17.513], [2.042, 2.153, 14.267], [10.148, 5.583, 16.276], [3.821, 4.482, 21.323], [4.649, 1.499, 16.104], [6.036, 2.604, 24.525], [9.81, 9.602, 23.139], [2.527, 4.51, 19.487], [8.922, 7.649, 17.53], [2.723, 1.122, 19.217], [4.89, 0.856, 24.947], [7.283, 6.112, 22.947], [6.035, 9.603, 24.528], [9.547, 5.91, 19.326], [9.12, 4.368, 21.349], [5.109, 2.536, 20.984], [0.786, 6.104, 24.521], [10.425, 2.586, 20.573], [10.282, 9.846, 20.977], [9.308, 9.673, 19.35], [3.448, 7.853, 23.416], [6.031, 6.104, 24.528], [1.097, 4.202, 21.004], [1.597, 6.461, 19.895], [8.696, 7.855, 23.429], [4.584, 5.496, 19.05], [7.281, 9.605, 22.943], [0.35, 6.545, 17.758], [4.565, 6.105, 23.128], [10.144, 4.357, 24.949], [6.18, 1.03, 20.37], [2.085, 7.857, 24.894], [9.496, 7.848, 21.245], [9.812, 6.107, 23.135], [0.12, 5.964, 21.085], [5.115, 9.723, 20.534], [9.235, 0.946, 21.372], [3.451, 4.355, 23.413], [3.84, 9.906, 19.081], [1.368, 2.781, 19.035], [2.038, 2.606, 22.93], [4.522, 7.825, 21.217], [2.085, 4.35, 24.887], [1.385, 9.607, 16.033], [3.453, 0.854, 23.413], [8.699, 4.356, 23.428], [10.145, 0.855, 24.947], [9.814, 2.607, 23.135], [0.79, 9.601, 24.52], [6.535, 9.01, 19.272], [8.702, 0.855, 23.425], [2.085, 0.851, 24.884], [6.379, 4.107, 20.895], [5.297, 5.967, 20.961], [2.035, 6.11, 22.934], [10.142, 7.852, 24.951], [7.287, 2.609, 22.941], [10.156, 9.433, 14.909], [1.955, 7.889, 15.003], [4.058, 3.832, 14.647], [5.305, 1.37, 11.76], [3.663, 6.161, 10.226], [5.57, 6.917, 14.203], [3.624, 0.683, 16.311], [7.579, 5.709, 11.227], [7.594, 0.874, 18.085], [5.351, 4.921, 17.915], [8.82, 7.224, 14.85], [7.975, 3.794, 13.038], [9.431, 10.376, 15.659], [6.21, 7.71, 15.053], [1.197, 2.287, 13.264], [7.044, 6.419, 20.034], [5.916, 10.214, 14.16], [10.305, 0.567, 16.503], [8.093, 0.009, 15.645], [4.007, 7.62, 17.175], [4.864, 5.178, 16.71], [3.448, 9.942, 15.701], [9.062, 2.892, 19.161], [6.287, 5.8, 13.617], [6.533, 4.262, 18.175], [0.591, 3.187, 16.334], [2.489, 0.927, 17.174]]}, "structure_after_r2SCAN": {"cell_angstrom": [10.5, 10.5, 30.0], "elements": "O O O O Si O O Si Si Si O O Si O O O O Si Si O O O O O Si Si O Si O O O O O Si Si Si O Si Si Si Si O O O O O O Si O O O O O O O O O O Si Si Si O O Si O O Si O O O Si O O O O O Hf O O Hf O O O O Hf O O O O O O O Hf O Hf O Hf O O Hf O O Hf Hf Hf Hf O Hf Hf O O Hf O O Hf O O O O O O Hf Hf O Hf O O O O O Hf Hf Hf O O Hf O Hf O O Hf O O O O O Ba O B B B O Ba B Ba O B O B O Ba O O Ba O O O O O Ba O", "tags": "101101000001100010010001011001010111111110001101100101011110111010010001211112222122122111112211122211121112211212122121211121121212222212211222111111111111111111111111111", "positions_angstrom": [[2.269, 6.025, 10.143], [8.428, 9.501, 7.195], [1.277, 2.635, 9.345], [9.156, 7.883, 11.405], [6.46, 1.243, 5.718], [5.775, 3.914, 11.864], [7.334, 5.438, 5.435], [0.918, 10.482, 6.233], [5.293, 10.36, 7.963], [8.407, 6.592, 5.894], [3.147, 2.494, 5.802], [9.892, 5.366, 12.268], [8.174, 9.202, 10.858], [2.041, 4.934, 5.772], [6.105, 4.55, 7.685], [6.341, 0.931, 7.311], [5.321, 10.389, 9.564], [0.314, 2.493, 8.045], [7.405, 8.448, 7.89], [2.708, 8.927, 9.799], [0.814, 1.424, 6.955], [8.409, 8.034, 5.063], [5.873, 8.886, 7.502], [4.59, 5.312, 9.761], [0.693, 5.272, 6.639], [4.447, 0.339, 10.833], [7.212, 9.425, 12.066], [3.574, 0.929, 5.847], [9.287, 2.164, 8.438], [5.036, 2.8, 9.562], [3.861, 0.274, 7.322], [1.301, 1.702, 11.919], [2.281, 0.068, 5.335], [1.275, 9.301, 9.05], [9.157, 6.284, 11.112], [9.537, 3.754, 12.402], [4.184, 7.173, 10.974], [0.891, 6.472, 9.396], [8.812, 1.781, 10.006], [6.923, 4.953, 12.384], [2.576, 7.046, 13.869], [7.872, 6.982, 7.386], [10.147, 10.115, 5.284], [5.003, 0.852, 5.049], [8.833, 0.188, 10.386], [0.445, 8.024, 9.531], [0.218, 3.897, 7.304], [5.923, 2.625, 10.89], [3.199, 1.151, 10.279], [9.927, 5.966, 5.868], [1.153, 6.205, 7.867], [4.063, 9.658, 11.853], [7.592, 0.254, 5.058], [2.253, 5.503, 13.897], [3.555, 4.084, 7.812], [7.32, 2.308, 10.248], [2.186, 7.919, 12.477], [9.557, 2.837, 11.048], [1.641, 1.452, 10.393], [6.264, 4.364, 6.054], [3.184, 8.397, 11.304], [0.849, 0.179, 9.763], [9.998, 5.771, 9.827], [4.898, 4.13, 8.726], [10.554, 3.052, 13.433], [6.743, 2.852, 5.604], [3.355, 4.049, 6.186], [4.237, 7.184, 13.998], [0.94, 9.397, 7.437], [4.732, 4.597, 5.498], [8.635, 9.6, 5.586], [7.597, 8.546, 9.48], [5.22, 10.228, 22.532], [4.385, 1.51, 20.688], [1.722, 1.292, 19.846], [2.326, 5.798, 17.223], [8.596, 5.203, 18.995], [7.989, 1.481, 24.292], [2.691, 10.226, 22.326], [1.449, 3.228, 23.914], [7.989, 8.484, 24.304], [4.584, 3.346, 18.758], [7.989, 4.976, 24.298], [5.546, 4.982, 24.34], [8.875, 8.573, 18.683], [5.546, 8.476, 24.343], [5.225, 3.23, 22.527], [1.593, 9.08, 17.324], [2.158, 2.192, 14.101], [10.288, 5.971, 15.725], [4.494, 5.063, 20.748], [4.952, 1.75, 15.725], [6.694, 3.228, 23.921], [10.468, 10.227, 22.535], [3.15, 5.119, 18.945], [9.399, 8.266, 16.874], [3.342, 1.717, 18.734], [5.547, 1.48, 24.343], [7.94, 6.736, 22.343], [6.693, 10.228, 23.924], [10.259, 6.591, 18.699], [9.761, 4.992, 20.727], [5.761, 3.175, 20.398], [1.444, 6.728, 23.917], [11.026, 3.222, 20.01], [10.851, 10.475, 20.35], [9.819, 10.351, 18.762], [4.106, 8.478, 22.812], [6.689, 6.729, 23.924], [1.722, 4.832, 20.437], [2.476, 7.059, 19.511], [9.353, 8.48, 22.825], [5.228, 6.091, 18.519], [7.939, 10.23, 22.339], [0.793, 7.12, 16.855], [5.223, 6.73, 22.524], [10.801, 4.982, 24.345], [6.82, 1.634, 19.842], [2.742, 8.481, 24.29], [10.139, 8.481, 20.636], [10.469, 6.732, 22.531], [0.844, 6.642, 20.461], [5.761, 10.333, 19.963], [9.836, 1.596, 20.774], [4.109, 4.979, 22.809], [4.478, 10.516, 18.512], [2.017, 3.376, 18.524], [2.696, 3.231, 22.326], [5.201, 8.436, 20.634], [2.742, 4.975, 24.283], [1.602, 10.184, 15.765], [4.111, 1.478, 22.809], [9.357, 4.98, 22.824], [10.802, 1.48, 24.343], [10.472, 3.232, 22.531], [1.448, 10.226, 23.916], [7.15, 9.616, 18.72], [9.359, 1.479, 22.821], [2.742, 1.476, 24.28], [7.056, 4.718, 20.265], [5.98, 6.571, 20.395], [2.693, 6.735, 22.33], [10.8, 8.476, 24.348], [7.944, 3.234, 22.337], [10.497, 9.86, 14.498], [1.924, 7.919, 15.106], [4.23, 3.982, 14.45], [5.321, 1.387, 11.739], [3.652, 6.144, 10.258], [5.602, 7.042, 14.138], [3.879, 0.99, 15.91], [7.613, 5.733, 11.14], [8.113, 1.504, 17.537], [5.91, 5.422, 17.383], [8.906, 7.734, 14.363], [8.015, 3.897, 13.025], [9.697, 10.779, 15.185], [6.314, 7.901, 14.85], [1.238, 2.297, 13.169], [7.701, 7.047, 19.443], [6.066, 10.416, 14.022], [10.486, 1.064, 16.047], [8.354, 0.314, 15.148], [4.27, 8.09, 16.953], [5.213, 5.458, 16.253], [3.643, 10.254, 15.296], [9.724, 3.534, 18.527], [6.245, 5.938, 13.451], [7.173, 4.906, 17.58], [0.874, 3.685, 16.027], [2.782, 1.335, 16.752]]}, "run_times": ["melt and quench of 2 cells with the learned potential PET-MAD, 64 runs (171 atoms): 2,115 to 7,243 s each on 4 vCPUs (AMD EPYC, Intel Xeon).", "r²SCAN relaxation, 126 runs (171 atoms): 145 to 894 s each on 16 vCPUs (AMD EPYC, Intel Xeon).", "HSE06 single point, 4 runs (171 atoms): 556 to 896 s each on 16 vCPUs (AMD EPYC, Intel Xeon)."]}